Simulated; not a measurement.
{"formula": "Y5BiP6", "space_group": "C2/m", "property": "refractive index and optical absorption", "method": {"name": "r²SCAN by independent particles, moved to HSE06's gap, without excitons, local fields, phonons or spin–orbit coupling", "program": "dft", "known_error": "In our tests on 54 crystals with direct gaps over 1.2 eV, it missed the refractive index measured below the gap by 3% on average, while Abbe numbers were about a quarter too high, and absorption near the edge was often only half the measured."}, "notes": ["If p, d or f levels of Bi form a band edge, spin–orbit coupling mixes them, which can brighten a weak or forbidden transition, though not one that parity forbids, and can shrink the spread between polarisations.", "Coordinates of k are in the reciprocal axes of the conventional cell.", "The remaining notes are on the crystal's structure and ground state.", "Without spin–orbit coupling, the gap in r²SCAN of a compound of Pb, Bi or Po can be far wider than the real one, as it is in PbTe and Bi₂Te₃."], "values": {"refractive_index_at_long_wavelengths": 3.7, "electronic_permittivity": 13.7, "refractive_index_at_589_nm": 4.52, "refractive_index_at_589_nm_by_polarisation": {"perpendicular to the ab plane": 4.53, "along b": 4.5, "along a": 4.54}, "birefringence_at_long_wavelengths": 0.013, "birefringence_at_589_nm": 0.042, "abbe_number": null, "onset_of_direct_absorption_at_1_per_μm_eV": 1.36, "onset_above_band_gap_eV": 1.08, "onset_of_direct_absorption_at_10_per_μm_eV": 1.64, "direct_absorption_at_589_nm_per_μm": 21, "efficiency_of_an_ideal_solar_cell_0.5_μm_thick_by_direct_absorption_percent": 1.7}, "structure": {"cell": {"a": 7.006, "b": 12.138, "c": 7.002, "beta": 109.48}, "sites": [["Y", "2a", 0, 0, 0], ["Y", "4g", 0, 0.3345, 0], ["Y", "4h", 0, 0.1674, 0.5], ["Bi", "2d", 0, 0.5, 0.5], ["P", "4i", 0.246, 0, 0.7542], ["P", "8j", 0.2465, 0.1693, 0.2475]], "relaxed_in": "r²SCAN", "starting_structure": "a calculated one from the Alexandria database"}, "ground_state": {"method": "r²SCAN", "program": "dft", "energy_above_hull_meV_per_atom": 68, "magnetic_order": "none"}, "notes_on_the_results": {"notes": ["Every transition is moved up by 0.25 eV, which makes the least direct gap 1.20 eV, as in HSE06. The band gap in HSE06 is 0.28 eV, and without phonons nothing is absorbed between the two.", "The transition across r²SCAN's least direct gap, at the zone-boundary point k = (0.5, 0.5, −0.5), is forbidden or nearly so: its Kane energy 2|p|²/m is under 0.01 eV. The first transition at that point whose mean Kane energy is 1 eV or more lies 0.31 eV higher.", "Some polarisation reaches 1 per μm at 1.29 eV, and at 1.40 eV all of them do, a spread of 0.11 eV. The first polarisation lies at 32° from a and the last along b, 90° apart.", "Up to 8 eV, the mean ε₂, smoothed by 0.1 eV, has a peak of 22 at 3.3 eV.", "Light of 589 nm lies above the direct gap, so the index there is the real part of a complex one, which we haven't tested and which can change fast with the wavelength. The mean index doesn't rise from 656 nm to 486, where it is 4.42 and 4.05, so it has no Abbe number.", "Sunlight (AM1.5G) offers 69.0 mA/cm² above the band gap of 0.28 eV, of which a film 500 nm thick on a mirror, with no reflection at its front, absorbs 34.9 by direct transitions. With only the radiative loss of a perfect absorber with that gap, a film's efficiency would be 1.7%. With so indirect a gap a real film also absorbs with a phonon's help, as silicon does, and could be far more efficient.", "Spin–orbit coupling, which is left out, narrows the band gap by 0.05 eV, but hardly changes the least direct one.", "The onsets share the error of HSE06's gap. In our tests on 27 semiconductors to which it gave under 1 eV, HSE06 missed the measured gap by 0.2 eV on average."]}, "run_times": {"this_property": ["HSE06 single point with band energies (12 atoms, 4×4×4 k-mesh, bands at 2 k-points): 22 s on 16 vCPUs (AMD EPYC).", "r²SCAN single point with independent-particle optics (12 atoms, 6×6×6 k-mesh, 128 bands, k·p interpolation between the k-points): 38 s on 16 vCPUs (AMD EPYC).", "r²SCAN single point with independent-particle optics (12 atoms, 6×6×6 k-mesh, 1 k-point for the optics, 43 empty bands): 15 s on 16 vCPUs (AMD EPYC).", "Together these used 20 vCPU-minutes."]}}